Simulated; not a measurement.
{"formula": "Mg2Cd2Te3Se", "space_group": "C2", "property": "large polarons", "method": {"name": "r²SCAN+rVV10, by Fröhlich's model and Feynman's solution of it, from the band masses, the Born charges and the vibrations at Γ, with the response to a field in r²SCAN", "program": "dft", "known_error": "In our tests on six simple semiconductors and halides, the electrons' coupling lay within 20% of the value that follows from measurements in five (listed by Devreese, arXiv:cond-mat/0004497) and was half of it in CuCl (whose measured phonon we took from memory), and holes, edges of d or f bands and compounds of Pb, Bi or Po weren't tested."}, "notes": ["Spin–orbit coupling is left out. Where an edge is made of the levels of Te or Se, other than s levels, it can change that carrier's mass severalfold, and the other values change with the mass.", "Masses are in electron masses, at the polar phonons' energy from each band edge, and α is the Fröhlich coupling. The model leaves out short-range forces, which can trap a carrier whatever its α.", "The remaining notes are on the crystal's structure and ground state.", "The gap in r²SCAN+rVV10 is typically 20 to 30% too narrow, by our tests.", "With spin–orbit coupling a gap in r²SCAN+rVV10 is usually too narrow, so it needn't be nearer the real one than the gap without."], "values": {"electron_frohlich_coupling": 0.516, "electron_polaron_binding_meV": 13, "electron_polaron_mass_m_e": 0.18, "hole_frohlich_coupling": 1.03, "hole_polaron_binding_meV": 27, "hole_polaron_mass_m_e": 0.71, "mean_longitudinal_polar_phonon_meV": 26}, "structure": {"cell": {"a": 14.217, "b": 6.359, "c": 6.354, "beta": 116.51}, "sites": [["Mg", "4c", 0.1182, 0, 0.3837], ["Cd", "4c", 0.1219, 0.5252, 0.8632], ["Te", "2a", 0, 0.2572, 0], ["Te", "4c", 0.2498, 0.2652, 0.7406], ["Se", "2b", 0, 0.77, 0.5]], "relaxed_in": "r²SCAN+rVV10", "starting_structure": "a calculated one from the Open Quantum Materials Database"}, "ground_state": {"method": "r²SCAN+rVV10", "program": "dft", "energy_above_hull_meV_per_atom": 42, "magnetic_order": "none"}, "notes_on_the_results": {"notes": ["ε∞ is 5.85 and ε₀ is 8.58, and 1/ε∞ − 1/ε₀, as a mean over directions, is 0.0544. The longitudinal polar modes that screen most lie between 18 and 36 meV.", "Electrons, at Γ: the conductivity mass is 0.17, and α uses ⟨√m⟩² = 0.16. Summed over the polar modes, α is 0.52, and with a mean phonon of 26 meV the length √(ħ/2mω) is 29.9 Å. The polaron is bound by 13.5 meV, and its mass is 0.18.", "Holes, at Γ: the conductivity mass is 0.55, and α uses ⟨√m⟩² = 0.65. Summed over the polar modes, α is 1.03, and with a mean phonon of 26 meV the length √(ħ/2mω) is 15.1 Å. The polaron is bound by 26.9 meV, and its mass is 0.71. With the band's anisotropy, the coupling adds to the polaron's mass, to first order, as α = 1.42 would in a round band. By direction and band, the masses run from about 0.14 to 3.6 or more, so one mass stands for them only roughly.", "Each band within 0.12 eV of an edge is calculated out to 0.4 Å⁻¹ from it, and interpolated smoothly between the calculated directions. The conductivity mass is from the carriers' mean squared speed in those bands, by Boltzmann's weights. Their kT is set to two fifths of the phonons' energy, so that a parabolic band's current would be carried at that energy.", "For the coupling and the range of masses, a band is taken as a parabola in each direction, which understates α and the polaron's mass where it flattens further out. Where it doesn't reach the phonons' energy, the parabola is fitted where it comes nearest to that, and is rough. In the coupling, a split-off band counts by its Boltzmann factor at 300 K, or is left out if it's over 0.04 eV away and flat in some direction. A polaron's mass is the conductivity mass times the factor that Feynman's whole solution gives for the ellipsoid that best fits its band."]}, "run_times": {"this_property": ["r²SCAN+rVV10 finite-difference Γ-point phonons with their ground state (8 atoms, 60 k-points): 1.8 min on 16 vCPUs (AMD EPYC).", "r²SCAN DFPT permittivity and Born charges with their ground state (8 atoms, 60 k-points, 7×7×7 k-mesh for the density and further k-points of its own for the field's response): 2.3 min on 16 vCPUs (AMD EPYC).", "r²SCAN+rVV10 single point with band energies (8 atoms, 32 k-points, bands at 105 k-points): 14 s on 16 vCPUs (AMD EPYC).", "r²SCAN+rVV10 single point with band energies (8 atoms, 32 k-points, bands at 169 k-points): 66 s on 4 vCPUs (Intel Xeon).", "Together these used 73 vCPU-minutes."]}}